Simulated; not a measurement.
{"formula": "VOF2", "space_group": "P1", "property": "relaxed structure and formation energy", "method": {"name": "r²SCAN+U (U = 1 eV on V)", "program": "dft", "known_error": "On oxides and halides with a U in our tests, it missed measured formation enthalpies by 0.03 eV per atom and volumes by 1% on average. Its competing phases and elements may have used any of our builds. Put on one zero, their energies agreed within 0.13 meV per atom in nine of ten, but about one magnetic run in fifty ended in another state."}, "notes": ["DFT took every step of the relaxation. No distortion of lower symmetry was looked for, except any that an order of spins or orbitals brings, so the crystal may be unstable against one.", "The hull is built from a list of measured and predicted phases of these elements, in the same method. Most of those were relaxed by a learned potential and then loosely by DFT, which in a few left the potential's cell as it was.", "The energies of the metals with a U, and of O₂, F₂ and Cl₂, each have a shift that is fitted to measured formation enthalpies.", "In our tests on fluorides of Cr and Co, the method favoured the metal's higher valence by about 0.2 eV per metal atom, which bears on the energy above the hull.", "A label such as V1 counts that element's sites, in the structure's order.", "The formation energy is relative to V's fitted energy, O₂'s fitted energy and F₂'s fitted energy.", "In our tests on five chlorides and bromides, the gap in r²SCAN with a U was up to 1.5 eV too narrow. We have tested no fluoride, whose gap may be several eV too narrow.", "r²SCAN+U can choose the wrong magnetic order, or give one to a crystal that really has none.", "With a U, an order of the d orbitals can distort a crystal far more than it really does."], "caution": "Some of these results are doubtful; see the notes after them.", "structure": {"cell": {"a": 5.115, "b": 5.13, "c": 13.118, "alpha": 89.2, "beta": 89.74, "gamma": 60.23}, "sites": [["V", "1a", 0, 0, 0], ["V", "1a", 0.0259, 0.9787, 0.5051], ["V", "1a", 0.3261, 0.316, 0.3429], ["V", "1a", 0.3804, 0.3306, 0.8347], ["V", "1a", 0.6473, 0.6307, 0.1712], ["V", "1a", 0.7239, 0.643, 0.6671], ["O", "1a", 0.1241, 0.2318, 0.4201], ["O", "1a", 0.3731, 0.7253, 0.09], ["O", "1a", 0.4456, 0.5426, 0.758], ["O", "1a", 0.6024, 0.4154, 0.2543], ["O", "1a", 0.7083, 0.2181, 0.9266], ["O", "1a", 0.9316, 0.7202, 0.591], ["F", "1a", 0.0157, 0.5831, 0.2542], ["F", "1a", 0.0332, 0.3657, 0.7585], ["F", "1a", 0.1062, 0.6341, 0.9266], ["F", "1a", 0.2897, 0.055, 0.9237], ["F", "1a", 0.2945, 0.6488, 0.4223], ["F", "1a", 0.3487, 0.9092, 0.5952], ["F", "1a", 0.4348, 0.9898, 0.248], ["F", "1a", 0.6302, 0.9556, 0.7638], ["F", "1a", 0.7032, 0.0492, 0.417], ["F", "1a", 0.7561, 0.3075, 0.589], ["F", "1a", 0.7882, 0.8927, 0.095], ["F", "1a", 0.9542, 0.3178, 0.093]], "relaxed_in": "r²SCAN+U (U = 1 eV on V)", "before_relaxation": {"source": "a calculated one from the Materials Project", "space_group": "P-1", "cell": {"a": 5.196, "b": 5.238, "c": 13.389, "alpha": 88.76, "beta": 89.34, "gamma": 60.28}, "sites": [["V", "1a", 0, 0, 0], ["V", "1b", 0, 0, 0.5], ["V", "2i", 0.3014, 0.3329, 0.337], ["V", "2i", 0.3794, 0.3495, 0.8332], ["O", "2i", 0.0877, 0.2522, 0.4124], ["O", "2i", 0.336, 0.7526, 0.0862], ["O", "2i", 0.4327, 0.5699, 0.7527], ["F", "2i", 0.0219, 0.3984, 0.7523], ["F", "2i", 0.0859, 0.6473, 0.9141], ["F", "2i", 0.2556, 0.0796, 0.9133], ["F", "2i", 0.2638, 0.6616, 0.4167], ["F", "2i", 0.3336, 0.9304, 0.5888], ["F", "2i", 0.4008, 0.0038, 0.2447]]}}, "values": {"formation_energy_eV_per_atom": -2.849, "energy_above_hull_meV_per_atom": 31, "band_gap_eV": 1.36, "gap_is_direct": false, "least_direct_gap_eV": 1.4, "density_g_per_cm3": 3.5, "volume_Å3_per_atom": 12.45, "magnetic_order": "ferrimagnetic", "kind_of_order_is_decided_in_this_method": false, "net_moment_μB_per_formula_unit": 0.33, "dimensions_of_bonding": 3, "is_polar": true, "nearest_neighbours_Å": {"V–O": 1.62, "V–F": 1.89}, "neighbours": {"V1, V3 and V6": "2 O (1 at 1.64 to 1.65 and 1 at 2.07 to 2.10 Å) and 4 F at 1.89 to 1.97 Å [VO₂F₄ octahedron, uneven bonds, angles 82 to 99°]", "V2": "4 F (1 at 1.90, 1 at 1.91 and 2 at 1.92 Å) and 2 O at 1.95 and 1.96 Å [VF₄O₂ octahedron]", "V4": "2 O at 1.62 and 1.91 Å and 4 F at 1.93 to 2.04 Å [VO₂F₄ octahedron, uneven bonds, angles 81 to 99°]", "V5": "2 O at 1.63 and 1.64 Å (104° apart) and 4 F at 1.90 to 2.09 Å [VO₂F₄ octahedron, uneven bonds, angles 75 to 104°]", "O1, O2, O3, O4, O5 and O6": "2 V (1 at 1.62 to 1.65 and 1 at 1.91 to 2.10 Å) (151 to 159° apart)", "F1, F2, F3, F4, F5, F6, F8, F9, F10, F11 and F12": "2 V at 1.89 to 2.09 Å (139 to 159° apart)", "F7": "2 V at 1.91 and 1.95 Å (164° apart)"}, "shortest_distances_of_other_pairs_Å": {"V–V": 3.5}, "lowest_mixture_of_other_formulas": [{"formula": "V4O5F7", "space_group": "P1", "share_of_atoms": 0.5, "formation_energy_eV_per_atom": -2.772, "structure_is_from": "the Materials Project"}, {"formula": "V4O3F9", "space_group": "P1", "share_of_atoms": 0.5, "formation_energy_eV_per_atom": -2.96, "structure_is_from": "the Materials Project"}], "energy_above_that_mixture_meV_per_atom": 16}, "measured": ["Measured on VOF2 (phase not stated): density 3.396 g/cm³ (293 K, pycnometry)."], "notes_on_the_results": {"notes": ["The crystal's relaxation began in space group P-1 with 24 atoms in the primitive cell, and didn't keep that symmetry.", "Through its 2 O and 4 F, each V shares corners with 6 V (V–O/F–V 139 to 164°).", "Started from a learned potential's guess instead, DFT ends with 13 of the 24 atoms over 0.15 Å from the places that are given, by up to 0.70 Å for F, in a cell that is strained by up to 4%. That is 152 meV higher for all 24 atoms together, though on another k-mesh.", "The crystal lies 31 meV per atom above another structure of this formula, one from our own calculations in space group Cc. That structure has a formation energy of −2.880 eV per atom and 12.3 Å³ per atom, and is listed with 8 atoms in its primitive cell. On its own mesh of k-points, that structure's gap is 1.3 eV in r²SCAN+U (a full calculation may find another magnetic order, and a gap that differs by about 1 eV).", "The magnetic order is undecided, since the order that was lowest in rougher runs has no final run on this structure.", "The pattern of the opposed spins is in doubt, since the order that was lowest in rougher runs seems to lack a change of structure by which the ground state gained.", "Occupations of the d shells' natural orbitals, out of 1 for each spin, with U = 1 eV on V: V1, majority 0.98, 0.37, 0.32, 0.26, 0.20 and minority 0.29, 0.20, 0.19, 0.17, 0.08; V2, majority 0.93, 0.92, 0.23, 0.22, 0.14 and minority 0.21, 0.19, 0.10, 0.08 × 2; V3, majority 0.98, 0.36, 0.34, 0.31, 0.19 and minority 0.29, 0.19, 0.18 × 2, 0.08; V6, majority 0.98, 0.36, 0.34, 0.30, 0.19 and minority 0.29, 0.19 × 2, 0.18, 0.08. Other sites are left out.", "The electrons with a U may settle in several states, and this is the lowest that a search found in this cell. The orbitals with a U have less symmetry than the starting structure, and the atoms were free to follow.", "The band gap is indirect, from the zone-boundary point k = (0.5, 0.5, 0.5) to the zone-boundary point k = (0.5, 0, 0). Both edges of the gap belong to the majority spin. The least direct gap within one spin lies at the zone-boundary point k = (0.5, 0, 0). Here k is in the reciprocal axes of the conventional cell."]}, "run_times": {"relaxation_and_ground_state": ["The learned potential PET-OMat, first guess at the structure, which DFT may not use (24 atoms): 14 s on 4 vCPUs (AMD EPYC).", "r²SCAN+U single point, 125 runs (spin-polarised): from 4 s (24 atoms, 24 k-points, light settings) to 3.6 min (24 atoms, 192 k-points) on 16 vCPUs, summing to 72 min.", "r²SCAN+U single point, 3 runs (24 atoms, 24 k-points, light settings): 23 to 35 s each on 4 vCPUs (Intel Xeon), summing to 85 s.", "r²SCAN+U search for the lowest filling of the orbitals, 5 runs (24 atoms, spin-polarised, light settings): from 55 s (12 k-points) to 20 min (9 k-points) on 4 vCPUs (Intel Xeon), summing to 37 min.", "r²SCAN+U relaxation, 20 runs (spin-polarised): from 17 s (24 atoms, 40 k-points, 9 steps) to 3.6 min (48 atoms, 20 k-points, 7 steps) on 16 vCPUs, summing to 24 min.", "r²SCAN+U single point with band energies, 2 runs (24 atoms, 192 k-points, spin-polarised): 33 s (bands at 14 k-points) and 2.3 min (bands at 133 k-points) on 16 vCPUs.", "Together these used 29 vCPU-hours."]}}